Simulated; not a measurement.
{"material": "amorphous Hf₇₄Mg₂₆ oxide", "family": "amorphous high-κ oxides", "design": {"base": "Hf", "second": "Mg", "second_percent": 26, "third": null, "third_percent": 0, "fourth": null, "fourth_percent": 0, "nitrogen": 0}, "nominal_atomic_percent": {"Hf": 27.01, "Mg": 9.49, "O": 63.5}, "method": "One cell of this glass, which learned potentials quenched from the melt and DFT then relaxed. One cell's values scatter about the glass's. Springs kept the hot anions from pairing. So fast a quench leaves more disorder than a real glass has, and the composition may really crystallise or unmix. VASP then calculated the cells in r²SCAN+rVV10 at one k-point, without spin. A cell counts as relaxed if no force is over 0.15 eV/Å. A learned potential proposes how the ions follow a strain or a field, and directions in which it slides are pinned. That can leave one cell's modulus a fifth too high. The moduli are Voigt's averages, an upper bound. Neighbours are counted within 1.32 times the cation's usual distance to its three nearest anions, and their means are over the cations. The mean bond length averages each kind of bond's median. The formation energy is from the elements' crystals and molecules, whose runs had their own cutoff and k-meshes, with no correction. The electrons' responses are plain r²SCAN's. The spectrum is of independent electrons on a finer mesh, with the empty bands raised by HSE06's shift. Tauc's line is fitted where α is 30,000 to 200,000 per cm, and no gap is given where it ends well below the cells' lowest transitions. The index is at 633 nm, from ε∞ in a finite field, with that spectrum's dispersion.", "check_against_measurements": {"summary": "Against measurements on dense films and bulk glasses of oxides and oxynitrides, this method's mean error, and its root-mean-square error in a change, were: density 1% low and 5% (45 cases); Young's modulus 18% low and 21% (29 cases); index 1% high and 3% (34 cases); dielectric constant κ 3% low and 37% (76 cases); Tauc gap 13% low and 23% (31 cases, and 1 with no value). Over amorphous materials of all sorts, they were 1% high and 2% for 50 bond lengths, and 1% high and 13% for 53 coordination numbers. No formation energy or thermal conductivity was compared.", "properties": {"density": {"bar": "met", "least_change_taken_as_resolved": "12%"}, "Young's modulus": {"bar": "missed, with an error in a change of 21% (23% among films), against a bar of 11% and 64% for predicting no change", "least_change_taken_as_resolved": "26%"}, "refractive index": {"bar": "missed, with an error in a change of 4.1% among films, against a bar of 3.5% and 19% for predicting no change", "least_change_taken_as_resolved": "7%"}, "dielectric constant κ": {"bar": "missed, with an error in a change of 37% (45% among films), against a bar of 15% and 90% for predicting no change", "least_change_taken_as_resolved": "57%"}, "Tauc gap": {"bar": "missed, with an error in a change of 23%, against a bar of 9% and 39% for predicting no change", "least_change_taken_as_resolved": "26%"}, "mean bond length": {"bar": "missed, with an error in a change of 2.7% among films, against a bar of 2% and 22% for predicting no change", "least_change_taken_as_resolved": "4%"}, "mean coordination number": {"bar": "missed, with an error in a change of 13% (15% among films), against a bar of 10% and 69% for predicting no change", "least_change_taken_as_resolved": "17%"}}}, "atoms_in_the_cell": {"Hf": 27, "Mg": 9, "O": 63}, "density_g_per_cm3": 8.532, "youngs_modulus_gpa": 146.463, "mean_coordination": 6.028, "mean_bond_length_angstrom": 2.087, "formation_energy_ev_per_atom": -3.597, "static_dielectric_constant": 16.051, "refractive_index": 2.027, "tauc_gap_ev": 5.56, "bulk_modulus_gpa": 146.4, "shear_modulus_gpa": 54.927, "electronic_dielectric_constant": 3.998, "hse06_gap_between_levels_at_gamma_ev": 5.323, "failures": [], "structure_from_the_learned_potential": {"cubic_cell_side_angstrom": 10.569, "positions_angstrom": {"Hf": [[7.529, 9.976, 10.265], [1.511, 7.947, 5.219], [9.071, 0.2, 7.633], [8.704, 1.367, 2.241], [8.734, 3.207, 8.937], [4.458, 4.092, 3.227], [4.344, 9.007, 10.182], [0.682, 3.771, 0.443], [5.85, 1.639, 8.228], [6.306, 4.165, 0.765], [9.379, 3.34, 5.733], [6.229, 4.485, 5.944], [1.095, 8.413, 8.891], [1.621, 4.308, 5.648], [2.521, 0.782, 7.683], [1.315, 2.101, 3.081], [8.702, 4.475, 3.025], [6.771, 1.38, 5.011], [3.829, 6.967, 7.691], [2.606, 9.319, 2.389], [3.435, 3.828, 8.381], [9.128, 6.533, 9.654], [7.345, 7.191, 1.797], [5.337, 7.523, 4.932], [3.069, 6.006, 0.42], [5.944, 10.077, 2.499], [10.165, 8.684, 1.477]], "Mg": [[3.817, 1.654, 0.653], [6.313, 9.041, 7.353], [0.509, 0.665, 10.496], [3.688, 10.293, 5.232], [9.319, 6.344, 6.533], [6.299, 5.985, 8.78], [0.627, 6.09, 3.094], [0.419, 0.408, 5.013], [8.609, 8.895, 4.692]], "O": [[8.39, 2.523, 4.065], [8.15, 5.435, 8.116], [9.332, 6.149, 2.08], [7.891, 3.211, 1.516], [5.005, 5.556, 4.516], [2.138, 2.742, 7.224], [4.277, 0.785, 6.91], [4.455, 8.518, 6.457], [10.408, 0.614, 3.099], [7.623, 0.189, 3.611], [5.677, 3.07, 4.518], [4.452, 5.406, 9.332], [8.083, 5.005, 5.153], [7.058, 8.162, 5.654], [5.608, 6.172, 6.872], [4.537, 5.273, 1.514], [2.378, 0.456, 3.565], [3.927, 2.028, 9.273], [8.525, 8.129, 0.244], [2.882, 7.456, 9.463], [2.811, 9.967, 9.155], [1.954, 7.711, 7.161], [7.451, 2.881, 6.572], [5.643, 10.499, 9.392], [0.588, 2.381, 5.065], [6.82, 0.407, 6.787], [1.903, 2.108, 1.064], [9.335, 10.408, 5.752], [4.161, 10.402, 1.382], [6.866, 5.305, 2.556], [3.37, 8.544, 4.17], [2.977, 5.216, 6.943], [1.847, 10.221, 6.121], [8.583, 8.528, 2.753], [10.536, 4.704, 6.713], [5.978, 8.106, 3.118], [0.353, 7.422, 10.54], [6.69, 3.359, 9.51], [3.509, 7.882, 1.222], [10.14, 7.702, 5.285], [5.003, 2.83, 1.694], [1.623, 5.257, 1.62], [2.115, 4.489, 9.802], [7.127, 5.998, 0.023], [9.348, 10.527, 0.721], [9.689, 4.691, 10.109], [5.213, 0.322, 4.194], [0.97, 8.138, 2.981], [8.021, 9.238, 8.434], [1.91, 6.113, 4.699], [2.691, 3.491, 3.889], [10.078, 7.385, 8.132], [9.676, 2.201, 7.417], [7.893, 1.247, 9.07], [10.273, 2.328, 9.956], [6.967, 0.695, 1.241], [5.387, 7.882, 8.844], [10.243, 3.042, 2.131], [10.425, 4.589, 4.168], [0.271, 10.311, 8.634], [5.126, 3.412, 7.321], [1.282, 9.745, 0.906], [6.192, 8.77, 0.762]]}}, "structure_relaxed_by_dft": {"cubic_cell_side_angstrom": 10.557, "positions_angstrom": {"Hf": [[7.524, 9.967, 10.25], [1.509, 7.962, 5.221], [9.049, 0.208, 7.619], [8.695, 1.37, 2.224], [8.727, 3.212, 8.95], [4.459, 4.084, 3.223], [4.346, 9.0, 10.175], [0.683, 3.771, 0.457], [5.85, 1.647, 8.225], [6.299, 4.159, 0.766], [9.373, 3.323, 5.731], [6.219, 4.476, 5.932], [1.097, 8.406, 8.886], [1.623, 4.303, 5.637], [2.529, 0.779, 7.667], [1.326, 2.093, 3.075], [8.699, 4.464, 3.025], [6.767, 1.369, 5.006], [3.818, 6.958, 7.689], [2.607, 9.302, 2.383], [3.423, 3.824, 8.372], [9.118, 6.532, 9.642], [7.334, 7.177, 1.797], [5.318, 7.516, 4.93], [3.058, 5.999, 0.419], [5.953, 10.055, 2.5], [10.15, 8.675, 1.48]], "Mg": [[3.817, 1.649, 0.65], [6.299, 9.036, 7.345], [0.515, 0.657, 10.48], [3.68, 10.281, 5.221], [9.315, 6.335, 6.523], [6.289, 5.977, 8.768], [0.623, 6.095, 3.108], [0.415, 0.403, 4.992], [8.591, 8.9, 4.685]], "O": [[8.38, 2.523, 4.048], [8.14, 5.412, 8.108], [9.321, 6.157, 2.084], [7.903, 3.209, 1.485], [5.001, 5.545, 4.507], [2.138, 2.732, 7.211], [4.284, 0.796, 6.883], [4.436, 8.515, 6.458], [10.401, 0.604, 3.075], [7.618, 0.193, 3.596], [5.674, 3.055, 4.502], [4.441, 5.406, 9.318], [8.076, 4.994, 5.144], [7.037, 8.177, 5.642], [5.602, 6.172, 6.853], [4.527, 5.257, 1.507], [2.378, 0.445, 3.573], [3.915, 2.022, 9.255], [8.515, 8.12, 0.246], [2.877, 7.456, 9.461], [2.811, 9.955, 9.135], [1.95, 7.706, 7.16], [7.437, 2.866, 6.556], [5.633, 10.488, 9.381], [0.577, 2.373, 5.057], [6.826, 0.403, 6.793], [1.907, 2.106, 1.067], [9.298, 10.443, 5.725], [4.159, 10.386, 1.384], [6.854, 5.28, 2.549], [3.375, 8.526, 4.163], [2.976, 5.213, 6.935], [1.837, 10.194, 6.11], [8.553, 8.532, 2.747], [10.523, 4.691, 6.709], [5.967, 8.076, 3.112], [0.349, 7.402, 10.53], [6.676, 3.359, 9.496], [3.513, 7.865, 1.23], [10.122, 7.718, 5.285], [5.0, 2.822, 1.687], [1.618, 5.258, 1.632], [2.115, 4.478, 9.799], [7.125, 5.987, 0.019], [9.342, 10.512, 0.713], [9.699, 4.695, 10.096], [5.215, 0.296, 4.201], [0.957, 8.149, 2.993], [8.011, 9.223, 8.422], [1.903, 6.119, 4.71], [2.69, 3.482, 3.896], [10.066, 7.382, 8.118], [9.66, 2.2, 7.429], [7.881, 1.243, 9.07], [10.255, 2.318, 9.97], [6.96, 0.694, 1.236], [5.389, 7.872, 8.838], [10.238, 3.045, 2.146], [10.421, 4.591, 4.169], [0.268, 10.302, 8.612], [5.126, 3.419, 7.321], [1.289, 9.717, 0.886], [6.187, 8.762, 0.763]]}}, "run_times": ["melt and quench on the learned potential PET-MAD-S 1.6 (with VASP's single points, to correct its pressure), 6 runs (99 to 101 atoms): 6,203 to 7,441 s each on 4 vCPUs (AMD EPYC).", "r²SCAN+rVV10 relaxation in VASP, 6 runs (99 to 101 atoms): 332 to 717 s each on 16 vCPUs (AMD EPYC).", "r²SCAN response to a field in VASP, 4 runs (99 to 101 atoms): 658 to 1,779 s each on 16 vCPUs (AMD EPYC, Intel Xeon).", "r²SCAN+rVV10 force constants in VASP, 4 runs (99 to 101 atoms): 385 to 731 s each on 16 vCPUs (AMD EPYC, Intel Xeon).", "r²SCAN+rVV10 elastic constants in VASP, 6 runs (99 to 101 atoms): 611 to 1,225 s each on 16 vCPUs (AMD EPYC, Intel Xeon).", "HSE06 levels in VASP, 4 runs (99 to 101 atoms): 183 to 272 s each on 16 vCPUs (AMD EPYC, Intel Xeon).", "r²SCAN optical spectrum in VASP, 4 runs (99 to 101 atoms): 450 to 734 s each on 16 vCPUs (AMD EPYC, Intel Xeon)."]}